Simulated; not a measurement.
{"formula": "Mg7IrPt2", "space_group": "P3m1", "property": "relaxed structure and formation energy", "method": {"name": "r²SCAN", "program": "our DFT code", "known_error": "On alloys and other crystals with few anions or none in our tests, it missed measured formation enthalpies by 0.05 eV per atom and volumes by 1.5% on average. Its competing phases and elements may have used any of our builds. Put on one zero, their energies agreed within 0.13 meV per atom in nine of ten, but about one magnetic run in fifty ended in another state."}, "notes": ["A learned potential took the relaxation's first steps, and DFT finished it. No distortion of lower symmetry was looked for, except any that an order of spins or orbitals brings, so the crystal may be unstable against one.", "The values with spin–orbit coupling rest on a further run, with no atom moved. All the others leave it out. In our tests on six compounds, our DFT code and VASP differed by 0.01 eV per atom on average in the coupling's effect on the formation energy.", "The hull is built from a list of measured and predicted phases of these elements, in the same method. Most of those were relaxed by a learned potential and then loosely by DFT, which in a few left the potential's cell as it was.", "In our tests the cohesive energies of 22 transition metals missed by 0.4 eV per atom on average, and a compound carries its elements' errors in proportion.", "The states at the Fermi level are averaged over about 0.1 eV.", "A label such as Mg1 counts that element's sites, in the structure's order.", "The formation energy is relative to hcp Mg, fcc Ir and fcc Pt.", "Our list of phases has no other structure of this formula, so none was compared."], "values": {"formation_energy_eV_per_atom": -0.522, "energy_above_hull_meV_per_atom": 61, "cohesive_energy_eV_per_atom": 3.57, "band_gap_eV": 0.0, "states_at_fermi_level_per_eV_per_atom": 0.32, "unenhanced_sommerfeld_coefficient_mJ_per_K2_per_mol_of_atoms": 0.74, "density_g_per_cm3": 6.63, "volume_Å3_per_atom": 18.86, "magnetic_order": "none", "formation_energy_with_spin_orbit_eV_per_atom": -0.496, "band_gap_with_spin_orbit_eV": 0.0, "states_at_fermi_level_with_spin_orbit_per_eV_per_atom": 0.3, "dimensions_of_bonding": 3, "is_polar": true, "nearest_neighbours_Å": {"Mg–Pt": 2.57, "Mg–Ir": 2.62, "Mg–Mg": 2.75}, "neighbours": {"Mg1": "1 Pt at 2.58 Å, 7 Mg (1 at 2.75, 3 at 3.01 and 3 at 3.05 Å) and 3 Ir at 2.86 Å", "Mg2": "8 Mg (1 at 2.75, 1 at 2.86 and 6 at 2.87 Å), 3 Ir at 3.03 Å and 3 Pt at 3.11 Å", "Mg3": "4 Pt (1 at 2.57 and 3 at 2.84 Å) and 7 Mg (1 at 2.86, 3 at 3.07 and 3 at 3.09 Å)", "Mg4": "3 Pt at 2.64 Å, 1 Ir at 2.78 Å and 6 Mg (3 at 2.87 and 3 at 3.07 Å)", "Mg5": "3 Pt at 2.77 Å, 1 Ir at 2.81 Å and 6 Mg (3 at 3.05 and 3 at 3.20 Å)", "Mg6": "3 Ir at 2.62 Å, 6 Mg (3 at 2.87 and 3 at 3.01 Å) and 1 Pt at 2.94 Å", "Mg7": "4 Pt (3 at 2.75 and 1 at 2.83 Å) and 6 Mg (3 at 3.09 and 3 at 3.20 Å)", "Ir": "11 Mg at 2.62 to 3.03 Å", "Pt1": "8 Mg at 2.57 to 2.77 Å [cube]", "Pt2": "11 Mg at 2.64 to 3.11 Å"}, "lowest_mixture_of_other_formulas": [{"formula": "Mg2Pt", "space_group": "I4/mcm", "share_of_atoms": 0.6, "formation_energy_eV_per_atom": -0.739, "structure_is_from": "the Materials Project"}, {"formula": "Mg3Ir", "space_group": "P6_3cm", "share_of_atoms": 0.4, "formation_energy_eV_per_atom": -0.35, "structure_is_from": "the Materials Project"}], "energy_above_that_mixture_meV_per_atom": 61}, "structure": {"cell": {"a": 4.497, "c": 10.764}, "sites": [["Mg", "1a", 0, 0, 0], ["Mg", "1a", 0, 0, 0.2557], ["Mg", "1a", 0, 0, 0.5215], ["Mg", "1b", "1/3", "2/3", 0.3699], ["Mg", "1b", "1/3", "2/3", 0.8507], ["Mg", "1c", "2/3", "1/3", 0.1414], ["Mg", "1c", "2/3", "1/3", 0.6771], ["Ir", "1b", "1/3", "2/3", 0.1114], ["Pt", "1a", 0, 0, 0.7603], ["Pt", "1c", "2/3", "1/3", 0.4145]], "relaxed_in": "r²SCAN", "before_relaxation": {"source": "a calculated one from the Alexandria database", "space_group": "P3m1", "cell": {"a": 4.527, "c": 10.859}, "sites": [["Mg", "1a", 0, 0, 0], ["Mg", "1a", 0, 0, 0.2561], ["Mg", "1a", 0, 0, 0.521], ["Mg", "1b", "1/3", "2/3", 0.3702], ["Mg", "1b", "1/3", "2/3", 0.8519], ["Mg", "1c", "2/3", "1/3", 0.141], ["Mg", "1c", "2/3", "1/3", 0.6762], ["Ir", "1b", "1/3", "2/3", 0.1114], ["Pt", "1a", 0, 0, 0.7601], ["Pt", "1c", "2/3", "1/3", 0.4146]]}}, "notes_on_the_results": {"notes": ["No lower state came from starting with parallel spins."]}, "run_times": {"relaxation_and_ground_state": ["The learned potential PET-MAD, first guess at the structure, which DFT may not use (10 atoms): 17 s on 4 vCPUs (AMD EPYC).", "Our DFT code, r²SCAN single point, 5 runs (10 atoms): from 12 s (243 k-points, light settings) to 30 s (605 k-points) on 4 vCPUs (AMD EPYC), summing to 95 s.", "Our DFT code, r²SCAN relaxation (10 atoms, 243 k-points, 4 steps): 10 s on 16 vCPUs (AMD EPYC).", "Our DFT code, r²SCAN single point with band energies (10 atoms, 243 k-points, bands at 139 k-points): 17 s on 16 vCPUs (AMD EPYC).", "Our DFT code, r²SCAN single point with density of states (10 atoms, 144 k-points, 1,152-point k-mesh for the density of states): 12 s on 16 vCPUs (AMD EPYC).", "Our DFT code, r²SCAN+SOC single point with density of states (10 atoms, 144 k-points, 1,152-point k-mesh for the density of states): 24 s on 16 vCPUs (AMD EPYC).", "Together these used 24 vCPU-minutes."]}}